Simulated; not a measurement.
{"formula": "C7H8Br2", "space_group": "P-1", "property": "spin–orbit splittings at the band edges", "method": {"name": "r²SCAN with spin–orbit coupling", "program": "dft", "known_error": "In our tests on 11 semiconductors with no atom heavier than tellurium, r²SCAN's split-off energies were typically 5% under the measured ones (in Carrier and Wei, arXiv:cond-mat/0403409), while its gaps are usually too narrow, and its spin splittings have had only one test against measurement (Sakano et al., arXiv:1205.3005)."}, "notes": ["The bands, and so the gap, were made self-consistent with spin–orbit coupling, with no atom moved.", "The crystal has an inversion, which with time reversal keeps every level twofold, so no band's spins are split.", "Coordinates of k are in the reciprocal axes of the conventional cell."], "caution": "The crystal's structure or ground state is in some doubt; see the notes after the results.", "structure": {"cell": {"a": 5.247, "b": 11.565, "c": 13.69, "alpha": 78.48, "beta": 80.6, "gamma": 84.17}, "sites": [["C", "2i", 0.0153, 0.2631, 0.1879], ["C", "2i", 0.0248, 0.7533, 0.1339], ["C", "2i", 0.0454, 0.032, 0.2955], ["C", "2i", 0.0387, 0.6543, 0.3055], ["C", "2i", 0.1069, 0.9389, 0.7818], ["C", "2i", 0.126, 0.7403, 0.2235], ["C", "2i", 0.1209, 0.8231, 0.8354], ["C", "2i", 0.1501, 0.4206, 0.7008], ["C", "2i", 0.1628, 0.3209, 0.8735], ["C", "2i", 0.1679, 0.2353, 0.2645], ["C", "2i", 0.182, 0.118, 0.3183], ["C", "2i", 0.246, 0.5133, 0.6132], ["C", "2i", 0.2481, 0.4071, 0.7915], ["C", "2i", 0.3118, 0.3269, 0.2912], ["H", "2i", 0.0008, 0.3531, 0.146], ["H", "2i", 0.0574, 0.9425, 0.3382], ["H", "2i", 0.0876, 0.8218, 0.0707], ["H", "2i", 0.1201, 0.6442, 0.375], ["H", "2i", 0.1645, 0.5081, 0.546], ["H", "2i", 0.1962, 0.6022, 0.6298], ["H", "2i", 0.2172, 1.0051, 0.7985], ["H", "2i", 0.2428, 0.7991, 0.8942], ["H", "2i", 0.2461, 0.3095, 0.9426], ["H", "2i", 0.2735, 0.7967, 0.2295], ["H", "2i", 0.2557, 0.4152, 0.2521], ["H", "2i", 0.3057, 0.094, 0.3765], ["H", "2i", 0.276, 0.3251, 0.3725], ["H", "2i", 0.3951, 0.4635, 0.7978], ["H", "2i", 0.4569, 0.5036, 0.5953], ["H", "2i", 0.5207, 0.3096, 0.2712], ["Br", "2i", 0.2483, 0.8547, 0.5333], ["Br", "2i", 0.324, 0.5607, 0.0324], ["Br", "2i", 0.3295, 0.0317, 0.0585], ["Br", "2i", 0.4192, 0.2146, 0.5851]], "relaxed_in": "r²SCAN+rVV10", "starting_structure": "a measured one from the Crystallography Open Database"}, "values": {"r²SCAN_gap_without_the_coupling_eV": 1.95, "r²SCAN_gap_with_the_coupling_eV": 1.94, "valence_top_at": "zone-boundary point k = (0.5, 0, 0.5)", "conduction_bottom_at": "zone-boundary point k = (0, 0, 0.5)", "valence_spin_splitting_meV": 0, "valence_spin_splitting_coefficient_α_eV_Å": 0, "conduction_spin_splitting_meV": 0, "conduction_spin_splitting_coefficient_α_eV_Å": 0}, "ground_state": {"method": "r²SCAN+rVV10", "program": "dft", "energy_above_hull_meV_per_atom": 122, "magnetic_order": "none"}, "notes_on_the_results": {"notes": ["Without the coupling, neither edge is a threefold level that lies clear of the other bands, so no split-off energy is given.", "The remaining notes are on the crystal's structure and ground state.", "Its volume ends 6% smaller than in the measured structure from which it began. The calculation leaves out thermal and zero-point expansion.", "In our tests on crystals of molecules, so narrow a gap in r²SCAN+rVV10 was typically 25 to 40% narrower than HSE06's, which may itself be too narrow."]}, "run_times": {"this_property": ["r²SCAN single point, 2 runs (68 atoms): 10 s (16 k-points) and 18 s (56 k-points) on 16 vCPUs (AMD EPYC).", "r²SCAN single point with band energies, 4 runs (68 atoms, 16 k-points): from 13 s (bands at 15 k-points) to 24 s (bands at 57 k-points) on 16 vCPUs (AMD EPYC), summing to 71 s.", "r²SCAN+SOC single point with band energies (68 atoms, 16 k-points, with a search for the band edges over many further k-points): 37 s on 16 vCPUs (AMD EPYC).", "Together these used 36 vCPU-minutes."]}}